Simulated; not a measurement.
{"material": "amorphous SiO₂/largely crystalline HfO₂ with an oxide layer of 75% Mg and 25% La", "family": "dipole layers between amorphous silica and largely crystalline hafnia", "design": {"dopant": "La", "codopant": "Mg", "share": 75}, "added_cations_1e14_per_cm2": {"La": 1.81, "Mg": 5.44}, "method": "Learned potentials made this structure. NEP89 quenched the two films, and PET-MAD relaxed them, and then, with every mass set to 25 u, melted the middle of the stack at 5000 K, held it at 3200 K for 4.5 ps, cooled it to 1400 K in 9 ps and then to 100 K, and relaxed it. r²SCAN at 500 eV (PAW, Γ point, dipole correction) then relaxed it for up to 12 steps, towards 0.12 eV/Å. Atoms tagged 0 stayed where the potentials put them, and those tagged 2 moved as one body. The undoped stacks' and crystalline oxides' values were calculated beforehand in the DFT code, with the same PAW files. A threshold shift is the vacuum step of a blank, which is the same stack with a layer of HfO₂, less this stack's.", "check_against_measurements": "This method missed its check: for six elements, differences between mean shifts were 0.32 V off, where 0.25 was allowed and predicting no change gives 0.44. That supports a large change's direction, and not its size. The other quantities are unchecked.", "limits": "There is no silicon channel, gate metal or fixed charge, and the layer was put at the interface by hand. The potentials have no explicit long-range electrostatics. PET-MAD's energies favour large dipoles more than r²SCAN's do, so it probably exaggerates differences between layers. The slab's free faces can set its gap. The melt's height is fixed by an assumed volume for each oxide, which the added thickness mostly repeats.", "note": "This is one small glass. Its step scatters from glass to glass by 0.6 to 1.2 V, depending on the layer, so only the mean of many is a prediction. A state's shares are as the DFT code divides it among the atoms, and another division would give other shares.", "zero_of_the_shifts": "The blank only adds HfO₂ to HfO₂, which should shift nothing, yet its vacuum step lies 0.26 ± 0.05 V from that of the stack with no layer, for an unknown cause. So the zero of these shifts is unsure by about that much, and those from the blank were mostly more negative than the measured ones.", "threshold_shift_of_all_cells_V": {"mean": -0.414, "standard_error": 0.083, "cells": 127, "mean_from_the_stack_with_no_layer": -0.152}, "r2SCAN": {"vacuum_step_hafnia_less_silica_eV": -1.399, "slab_gap_eV": 4.229, "highest_filled_state_shares": {"O": 0.93, "Si": 0.01, "Hf": 0.04, "Mg": 0.0, "La": 0.01}, "lowest_empty_state_shares": {"O": 0.39, "Si": 0.0, "Hf": 0.6, "Mg": 0.0, "La": 0.0}, "threshold_shift_V": 0.133, "largest_force_left_eV_per_angstrom": 0.091, "dopants": {"La": {"effective_coordination_number": 6.37, "oxygen_bond_angstrom": 2.451, "share_of_its_oxygens_on_Si": 0.5, "share_of_its_oxygens_on_Hf": 0.58}, "Mg": {"effective_coordination_number": 4.25, "oxygen_bond_angstrom": 2.038, "share_of_its_oxygens_on_Si": 0.76, "share_of_its_oxygens_on_Hf": 0.29}}, "Si_O_Si_bridges": 38, "oxygens_on_one_Si": 20, "O_O_bonds": 0}, "structure_from_the_learned_potentials": {"cell_angstrom": [10.5, 10.5, 28.0], "elements": "O O Si O O O O O O Si Si O Si Si Si O O O Si O O O Si O O O Si Si O O Si O O O Si O Si O O Si O O O O O Si O Si O Si Si O O Si Si Si O O O O O Si O O O O Si Si O O O O Hf O O Hf Hf O O Hf O O O Hf O O O O O O O O O Hf O O O Hf Hf O O Hf O Hf O O Hf O Hf O Hf O O O Hf O Hf Hf O O O O O Hf Hf O Hf Hf Hf Hf O O O O O O Hf O O O O Hf O O Mg O La O O Mg O Mg Mg O La Mg O O O Mg O", "tags": "01111011100000101111101111100001011011100010001001100011011011101101010121122121111122211211222211222111122221212111122222112112111111221122222211111111111111111", "positions_angstrom": [[4.499, 5.243, 7.849], [1.866, 2.286, 9.487], [5.662, 7.278, 11.091], [7.297, 6.789, 16.993], [2.879, 9.538, 12.339], [5.368, 9.921, 7.679], [5.904, 6.814, 12.626], [9.832, 2.963, 12.103], [8.107, 4.931, 13.192], [0.792, 3.009, 8.5], [7.914, 2.068, 6.225], [8.447, 5.785, 8.359], [2.76, 0.124, 5.485], [0.438, 2.083, 5.715], [8.436, 6.398, 9.831], [2.792, 8.955, 5.072], [8.829, 7.565, 12.475], [9.617, 7.501, 10.01], [9.011, 8.792, 18.176], [7.056, 7.159, 10.237], [2.836, 6.888, 12.951], [0.823, 3.657, 5.33], [3.789, 9.862, 10.956], [5.931, 1.295, 9.666], [9.38, 9.897, 11.247], [8.002, 2.461, 10.483], [9.107, 6.184, 13.355], [3.788, 9.513, 7.873], [1.086, 4.467, 7.781], [6.609, 2.054, 5.22], [2.963, 7.455, 5.902], [5.097, 8.861, 11.138], [4.731, 3.863, 5.595], [4.684, 6.232, 10.293], [4.758, 4.848, 9.417], [4.02, 1.155, 5.066], [2.887, 2.557, 10.722], [1.641, 8.571, 14.617], [3.608, 1.024, 11.09], [8.201, 5.135, 6.902], [9.337, 1.757, 5.472], [6.716, 5.608, 6.333], [8.796, 5.115, 10.767], [8.079, 3.522, 6.929], [2.84, 0.066, 7.104], [6.01, 0.874, 8.095], [5.076, 2.966, 15.815], [5.057, 2.26, 5.753], [9.622, 5.495, 6.131], [9.173, 3.54, 10.748], [6.403, 2.673, 10.5], [3.342, 8.028, 7.38], [1.396, 0.926, 5.025], [5.08, 5.308, 6.32], [1.989, 8.247, 13.024], [7.696, 5.855, 15.714], [7.493, 1.018, 7.416], [0.756, 8.164, 12.0], [6.162, 4.031, 9.56], [1.676, 6.366, 5.919], [3.731, 3.796, 10.105], [3.85, 3.073, 14.703], [10.038, 3.28, 9.421], [4.261, 6.503, 5.522], [3.33, 9.553, 9.445], [5.933, 8.754, 15.253], [0.707, 5.04, 6.269], [9.79, 8.39, 11.365], [0.707, 1.94, 7.297], [2.214, 2.88, 12.13], [5.08, 1.998, 7.366], [3.98, 1.565, 14.094], [9.068, 4.69, 21.436], [4.737, 0.058, 17.016], [4.099, 4.4, 13.78], [3.816, 2.104, 22.542], [7.316, 2.105, 22.544], [5.668, 2.048, 18.995], [5.565, 6.053, 22.917], [3.937, 0.836, 18.773], [0.435, 2.904, 17.689], [3.888, 5.095, 17.343], [2.025, 4.986, 19.266], [5.228, 3.57, 17.753], [0.312, 8.827, 21.16], [9.069, 3.248, 22.966], [3.816, 8.826, 21.157], [9.123, 4.993, 19.256], [2.305, 5.974, 15.454], [3.82, 6.105, 20.958], [2.064, 0.125, 19.182], [9.284, 10.043, 19.253], [7.31, 8.825, 21.159], [9.06, 9.939, 21.443], [7.314, 6.106, 20.958], [9.061, 0.805, 22.916], [5.455, 4.914, 19.368], [0.156, 6.423, 18.917], [5.564, 9.943, 21.446], [7.32, 3.576, 21.15], [2.065, 3.246, 22.96], [5.61, 8.728, 17.32], [0.587, 0.66, 13.5], [3.712, 6.436, 18.854], [8.903, 2.038, 18.946], [0.316, 6.107, 20.957], [5.568, 4.693, 21.435], [5.564, 0.808, 22.923], [0.313, 7.35, 22.546], [7.163, 4.205, 17.691], [3.814, 7.351, 22.546], [5.554, 7.357, 18.829], [9.06, 8.494, 22.971], [7.627, 9.451, 17.563], [8.844, 3.113, 17.122], [8.52, 6.944, 14.75], [7.263, 5.932, 18.856], [0.314, 2.103, 22.54], [2.064, 6.051, 22.913], [3.818, 3.575, 21.148], [2.064, 0.804, 22.913], [0.312, 0.856, 20.957], [2.35, 3.308, 15.331], [7.286, 0.806, 18.768], [7.31, 7.35, 22.547], [0.062, 5.505, 13.506], [0.288, 1.115, 18.732], [2.064, 9.938, 21.441], [1.984, 4.163, 17.162], [9.931, 0.439, 15.06], [8.784, 7.498, 19.146], [5.59, 10.014, 19.295], [8.829, 4.704, 15.847], [7.386, 1.64, 16.899], [3.822, 0.856, 20.959], [2.064, 8.494, 22.969], [1.666, 7.518, 16.443], [1.955, 7.483, 18.618], [7.311, 0.856, 20.96], [0.316, 3.576, 21.146], [5.561, 8.497, 22.975], [2.068, 4.69, 21.435], [9.064, 6.053, 22.915], [5.567, 3.25, 22.961], [2.054, 5.078, 13.558], [3.299, 2.59, 18.022], [6.04, 0.785, 15.1], [3.753, 7.814, 16.903], [8.223, 10.219, 14.382], [6.138, 4.639, 13.07], [10.487, 0.293, 16.968], [2.452, 1.079, 13.011], [9.531, 3.741, 13.914], [9.395, 2.309, 15.233], [4.477, 6.75, 14.707], [7.497, 8.442, 13.968], [6.316, 5.386, 15.044], [10.254, 8.187, 17.321], [5.93, 2.952, 11.994], [9.922, 1.032, 11.954], [0.594, 5.697, 17.141]]}, "structure_after_r2SCAN": {"cell_angstrom": [10.5, 10.5, 28.0], "elements": "O O Si O O O O O O Si Si O Si Si Si O O O Si O O O Si O O O Si Si O O Si O O O Si O Si O O Si O O O O O Si O Si O Si Si O O Si Si Si O O O O O Si O O O O Si Si O O O O Hf O O Hf Hf O O Hf O O O Hf O O O O O O O O O Hf O O O Hf Hf O O Hf O Hf O O Hf O Hf O Hf O O O Hf O Hf Hf O O O O O Hf Hf O Hf Hf Hf Hf O O O O O O Hf O O O O Hf O O Mg O La O O Mg O Mg Mg O La Mg O O O Mg O", "tags": "01111011100000101111101111100001011011100010001001100011011011101101010121122121111122211211222211222111122221212111122222112112111111221122222211111111111111111", "positions_angstrom": [[4.499, 5.243, 7.849], [1.86, 2.34, 9.508], [5.759, 7.376, 11.03], [7.332, 6.623, 16.873], [2.931, 9.556, 12.279], [5.368, 9.921, 7.679], [6.055, 7.027, 12.584], [9.916, 2.932, 12.036], [8.153, 4.814, 13.119], [0.792, 3.009, 8.5], [7.914, 2.068, 6.225], [8.447, 5.785, 8.359], [2.76, 0.124, 5.485], [0.438, 2.083, 5.715], [8.5, 6.413, 9.806], [2.792, 8.955, 5.072], [8.901, 7.478, 12.36], [9.73, 7.457, 9.926], [9.019, 8.488, 18.014], [7.148, 7.241, 10.178], [2.88, 6.891, 12.695], [0.823, 3.657, 5.33], [3.817, 9.915, 10.912], [5.954, 1.269, 9.665], [9.268, 9.832, 11.112], [8.034, 2.426, 10.531], [9.148, 6.089, 13.224], [3.788, 9.513, 7.873], [1.086, 4.467, 7.781], [6.609, 2.054, 5.22], [2.963, 7.455, 5.902], [5.162, 8.948, 11.039], [4.731, 3.863, 5.595], [4.811, 6.254, 10.293], [4.809, 4.869, 9.415], [4.02, 1.155, 5.066], [2.908, 2.616, 10.713], [1.698, 8.52, 14.495], [3.594, 1.075, 11.035], [8.201, 5.135, 6.902], [9.337, 1.757, 5.472], [6.716, 5.608, 6.333], [8.824, 5.116, 10.744], [8.079, 3.522, 6.929], [2.84, 0.066, 7.104], [6.01, 0.874, 8.095], [5.111, 2.813, 15.631], [5.057, 2.26, 5.753], [9.622, 5.495, 6.131], [9.208, 3.539, 10.725], [6.432, 2.635, 10.487], [3.342, 8.028, 7.38], [1.396, 0.926, 5.025], [5.08, 5.308, 6.32], [2.037, 8.241, 12.899], [7.745, 5.724, 15.572], [7.493, 1.018, 7.416], [0.784, 8.27, 11.904], [6.19, 4.002, 9.566], [1.676, 6.366, 5.919], [3.751, 3.856, 10.102], [3.869, 2.973, 14.547], [9.988, 3.266, 9.352], [4.261, 6.503, 5.522], [3.312, 9.573, 9.428], [5.95, 8.586, 15.136], [0.707, 5.04, 6.269], [9.813, 8.374, 11.269], [0.707, 1.94, 7.297], [2.251, 2.977, 12.126], [5.08, 1.998, 7.366], [3.951, 1.463, 13.933], [9.074, 4.371, 21.257], [4.749, -0.18, 16.863], [4.16, 4.309, 13.651], [3.822, 1.784, 22.362], [7.322, 1.785, 22.364], [5.667, 1.773, 18.842], [5.571, 5.733, 22.737], [3.948, 0.55, 18.614], [0.436, 2.592, 17.585], [3.862, 4.824, 17.181], [2.029, 4.67, 19.121], [5.237, 3.309, 17.598], [0.318, 8.508, 20.981], [9.075, 2.929, 22.786], [3.822, 8.507, 20.978], [9.15, 4.675, 19.008], [2.343, 5.963, 15.1], [3.826, 5.785, 20.778], [2.072, -0.17, 19.0], [9.318, 9.736, 19.086], [7.316, 8.506, 20.979], [9.067, 9.62, 21.264], [7.32, 5.787, 20.778], [9.068, 0.485, 22.736], [5.447, 4.637, 19.198], [0.193, 6.127, 18.718], [5.57, 9.623, 21.267], [7.326, 3.257, 20.97], [2.071, 2.926, 22.78], [5.631, 8.479, 17.186], [0.488, 0.593, 13.319], [3.733, 6.161, 18.684], [8.903, 1.741, 18.794], [0.322, 5.787, 20.777], [5.575, 4.373, 21.255], [5.571, 0.488, 22.743], [0.319, 7.03, 22.367], [7.142, 3.993, 17.522], [3.82, 7.031, 22.367], [5.571, 7.078, 18.683], [9.066, 8.175, 22.791], [7.653, 9.201, 17.419], [8.841, 2.932, 17.039], [8.546, 6.835, 14.62], [7.26, 5.688, 18.689], [0.32, 1.784, 22.361], [2.07, 5.731, 22.733], [3.824, 3.255, 20.968], [2.07, 0.484, 22.734], [0.318, 0.536, 20.777], [2.387, 3.179, 15.214], [7.292, 0.548, 18.585], [7.317, 7.031, 22.368], [0.112, 5.441, 13.357], [0.279, 0.774, 18.549], [2.07, 9.618, 21.262], [1.994, 3.794, 17.119], [9.875, 0.292, 14.887], [8.8, 7.21, 19.012], [5.59, 9.722, 19.12], [8.872, 4.574, 15.772], [7.371, 1.446, 16.751], [3.828, 0.536, 20.78], [2.07, 8.174, 22.79], [1.714, 7.318, 16.257], [1.982, 7.195, 18.502], [7.318, 0.537, 20.78], [0.322, 3.256, 20.966], [5.567, 8.178, 22.796], [2.074, 4.37, 21.255], [9.071, 5.733, 22.735], [5.573, 2.931, 22.782], [2.106, 5.009, 13.251], [3.321, 2.299, 17.869], [5.978, 0.579, 14.939], [3.786, 7.576, 16.772], [8.162, 10.125, 14.159], [6.21, 4.425, 13.087], [10.475, 0.001, 16.765], [2.349, 1.079, 12.922], [9.638, 3.669, 13.88], [9.418, 2.173, 15.145], [4.494, 6.653, 14.512], [7.433, 8.275, 13.745], [6.347, 5.274, 14.925], [10.267, 7.866, 17.182], [5.939, 2.837, 11.98], [9.704, 0.992, 11.829], [0.745, 5.42, 16.946]]}, "run_times": ["melt and quench of 2 cells with the learned potential PET-MAD, 64 runs (161 atoms): 1,964 to 5,217 s each on 4 vCPUs (AMD EPYC, Intel Xeon).", "r²SCAN relaxation, 127 runs (161 atoms): 102 to 968 s each on 16 vCPUs (AMD EPYC, Intel Xeon).", "HSE06 single point, 4 runs (161 atoms): 380 to 702 s each on 16 vCPUs (AMD EPYC, Intel Xeon)."]}